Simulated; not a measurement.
{"formula": "AlO(OH)", "space_group": "Pnma", "property": "relaxed structure and ground state", "method": {"name": "r²SCAN", "program": "VASP 6.6.1", "in_general": "The crystal is relaxed with density functional theory in VASP, a plane-wave PAW code, using r²SCAN, a meta-GGA functional, with spin. DFT starts from a learned potential's guess (PET-MAD or PET-OMat) where that lies near the starting structure, and from the starting structure too where the guess goes far. A few collinear magnetic orders are tried wherever a moment survives, and the relaxation keeps the starting symmetry unless such an order lowers it. All this is at 0 K, for perfectly ordered crystals, without zero-point energy, spin–orbit coupling, a Hubbard U or long-range dispersion forces. VASP gives the energies, forces and stresses, and our own optimiser moves the atoms and the cell, with the stress corrected for the finite cutoff."}, "structure": {"cell": {"a": 9.406, "b": 2.84, "c": 4.393}, "sites": [["Al", "4c", 0.1441, 0.25, 0.047], ["O", "4c", 0.3016, 0.25, 0.7912], ["O", "4c", 0.446, 0.25, 0.3037], ["H", "4c", 0.411, 0.25, 0.0895]], "relaxed_in": "r²SCAN", "starting_structure": "a measured one from the Crystallography Open Database", "before_relaxation": {"space_group": "Pnma", "cell": {"a": 9.425, "b": 2.845, "c": 4.401}, "sites": [["Al", "4c", 0.1446, 0.25, 0.0448], ["O", "4c", 0.3012, 0.25, 0.7877], ["O", "4c", 0.4465, 0.25, 0.303], ["H", "4c", 0.4124, 0.25, 0.0905]]}}, "values": {"volume_Å3_per_atom": 7.33, "density_g_per_cm3": 3.4, "formation_energy_eV_per_atom": -2.508, "cohesive_energy_eV_per_atom": 5.39, "band_gap_eV": 6.63, "least_direct_gap_eV": 6.63, "magnetic_order": "none"}, "measured": ["Measured at an unlisted temperature: a = 9.425 Å, b = 2.845 Å and c = 4.401 Å (Hill, Physics and Chemistry of Minerals, 1979; COD 9005758). The relaxed volume is 0.6% smaller. In the measured cell, the relaxed fractional coordinates put every atom within 0.02 Å of its measured place."], "notes_on_the_results": {"notes": ["Relaxed AlO(OH): space group Pnma, 16 atoms in the primitive cell, 7.33 Å³ per atom, 3.40 g/cm³", "Neighbours: Al has 6 O at 1.85 to 1.98 Å [AlO₆ octahedron, angles 77 to 100°]. O1 has 1 H at 1.67 Å on another atom and 3 Al (2 at 1.85 and 1 at 1.86 Å). O2 has 1 H at 1.00 Å and 3 Al (2 at 1.97 and 1 at 1.98 Å). H has 1 O at 1.00 Å, and faces 1 O at 1.67 Å (O–H···O 161°). The shortest Al–Al distance is 2.84 Å.", "Formation energy: −2.508 eV per atom, from fcc Al (space group Fm-3m), O₂ molecules and H₂ molecules.", "Magnetism: no moments survive from a start with parallel spins.", "Band gap (r²SCAN): 6.63 eV, direct, at Γ."]}, "run_times": {"this_calculation": ["VASP, r²SCAN single point, 2 runs (16 atoms): 1.8 min (48 k-points, spin-polarised, light settings) and 2.8 min (160 k-points) on 4 vCPUs (AMD EPYC).", "The learned potential PET-OMat, finite-difference Hessian to precondition DFT's relaxation (16 atoms): 12 s on 4 vCPUs (AMD EPYC).", "VASP, r²SCAN relaxation (16 atoms, 48 k-points, 2 steps): 2.2 min on 4 vCPUs (Intel Xeon).", "VASP, r²SCAN single point with band energies (16 atoms, 80 k-points, bands at 122 k-points): 4.8 min on 4 vCPUs (AMD EPYC).", "Together these used 47 vCPU-minutes."]}}